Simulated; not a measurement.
{"material": "amorphous SiO₂/largely crystalline HfO₂ with an oxide layer of 50% Ag and 50% Lu, at 10.9×10¹⁴ cations/cm²", "family": "thinner and thicker dipole layers between amorphous silica and largely crystalline hafnia", "design": {"dopant": "Lu", "codopant": "Ag", "share": 50, "cations": 12}, "added_cations_1e14_per_cm2": {"Ag": 5.44, "Lu": 5.44}, "method": "Learned potentials made this structure. NEP89 quenched the two films, and PET-MAD relaxed them, and then, with every mass set to 25 u, melted the middle of the stack at 5000 K, held it at 3200 K for 4.5 ps, cooled it to 1400 K in 9 ps and then to 100 K, and relaxed it. r²SCAN at 500 eV (PAW, Γ point, dipole correction) then relaxed it for up to 12 steps, towards 0.12 eV/Å. Atoms tagged 0 stayed where the potentials put them, and those tagged 2 moved as one body. The undoped stacks' and crystalline oxides' values were calculated beforehand in the DFT code, with the same PAW files. A threshold shift is the vacuum step of a blank, which is the same stack with a layer of HfO₂, less this stack's. The blank's layer has as many cations as this one. What HSE06 adds to the blank is taken from a blank with eight. No cell was tested for whether bonds still join the silica to the hafnia.", "check_against_measurements": "At this dose the method failed its check. With La, Al and Y, mean shifts from the blank were 0.37 V off, where predicting no shift gives 0.29, though the three came out in the measured order. From the stack with no layer, which wasn't the check's zero, they were 0.20 V off. The measured values were interpolated or scaled from other doses, and the other elements and quantities are unchecked at this one. No measured shift was compared for Ag. No measured shift was compared for Lu.", "limits": "There is no silicon channel, gate metal or fixed charge, and the layer was put at the interface by hand. The potentials have no explicit long-range electrostatics. PET-MAD's energies favour large dipoles more than r²SCAN's do, so it probably exaggerates differences between layers. The slab's free faces can set its gap. The melt's height is fixed by an assumed volume for each oxide, which the added thickness mostly repeats.", "note": "This is one small glass. Its step scatters from glass to glass by 0.6 to 1.2 V, depending on the layer, so only the mean of many is a prediction. A state's shares are as the DFT code divides it among the atoms, and another division would give other shares.", "zero_of_the_shifts": "The blank only adds HfO₂ to HfO₂, which should shift nothing, yet its vacuum step lies 0.41 ± 0.05 V from that of the stack with no layer, for an unknown cause. So the zero of these shifts is unsure by about that much, and those from the blank were mostly more negative than the measured ones.", "threshold_shift_of_all_cells_V": {"mean": -1.001, "standard_error": 0.092, "cells": 122, "mean_from_the_stack_with_no_layer": -0.573}, "r2SCAN": {"vacuum_step_hafnia_less_silica_eV": -0.144, "slab_gap_eV": 2.196, "highest_filled_state_shares": {"Si": 0.0, "O": 0.59, "Hf": 0.04, "Lu": 0.0, "Ag": 0.36}, "lowest_empty_state_shares": {"Si": 0.01, "O": 0.43, "Hf": 0.04, "Lu": 0.03, "Ag": 0.49}, "threshold_shift_V": -2.001, "largest_force_left_eV_per_angstrom": 0.076, "dopants": {"Ag": {"effective_coordination_number": 2.68, "oxygen_bond_angstrom": 2.248, "share_of_its_oxygens_on_Si": 0.07, "share_of_its_oxygens_on_Hf": 0.8}, "Lu": {"effective_coordination_number": 5.41, "oxygen_bond_angstrom": 2.211, "share_of_its_oxygens_on_Si": 0.42, "share_of_its_oxygens_on_Hf": 0.62}}, "Si_O_Si_bridges": 43, "oxygens_on_one_Si": 10, "O_O_bonds": 0}, "structure_from_the_learned_potentials": {"cell_angstrom": [10.5, 10.5, 30.0], "elements": "Si O O Si O O Si O O O O O O O O O O O Si Si O Si O O O O Si Si O O Si O O Si Si O Si O Si Si O O O O Si Si O O O O O O O Si Si O O O Si Si Si O O Si O O O Si O O O Si O Hf Hf O Hf O O O Hf O O Hf O O O O O O Hf Hf Hf O O O O Hf O Hf Hf O O Hf Hf O O Hf O Hf Hf O Hf O Hf O Hf O O O O O Hf O O Hf O O O Hf O O O O O O O O O O O Hf O Hf Lu O O O Ag O O Ag O O Lu Lu O O O Lu Ag Ag Ag O O Lu Ag Lu", "tags": "110110010111001001101111011001000100010100000111100100100011011010001010111222122112212221121211222211121221122221121111221122121121211221221112111111111111111111111111", "positions_angstrom": [[5.326, 9.128, 11.14], [3.319, 6.582, 10.082], [6.627, 9.704, 5.642], [8.884, 1.063, 10.885], [6.946, 5.907, 12.865], [6.718, 4.893, 7.836], [4.509, 2.993, 8.549], [5.883, 2.915, 9.386], [7.6, 8.615, 7.933], [0.165, 8.994, 13.458], [4.919, 4.951, 11.57], [8.733, 0.112, 9.588], [5.556, 5.339, 5.498], [1.045, 4.351, 6.159], [4.193, 9.816, 10.166], [8.348, 3.036, 8.499], [1.243, 9.675, 5.773], [7.368, 4.666, 10.496], [0.273, 5.956, 11.406], [0.204, 8.68, 6.549], [5.378, 7.491, 11.215], [6.542, 1.85, 12.646], [5.238, 9.465, 12.729], [0.77, 7.09, 10.333], [4.457, 6.346, 7.618], [7.387, 1.565, 11.289], [4.173, 6.407, 11.409], [7.862, 9.688, 6.718], [9.864, 2.401, 6.462], [10.5, 4.668, 10.459], [4.021, 10.445, 8.658], [7.293, 3.114, 6.05], [2.915, 6.08, 5.525], [0.63, 3.226, 10.1], [3.371, 5.82, 8.681], [4.822, 3.277, 6.969], [7.117, 3.914, 9.079], [9.462, 0.279, 12.229], [1.555, 5.878, 6.415], [6.509, 4.709, 11.868], [3.652, 4.265, 9.098], [3.831, 10.454, 5.538], [1.917, 5.953, 7.996], [3.85, 1.557, 8.748], [6.113, 4.17, 6.497], [0.499, 10.062, 12.292], [6.719, 9.42, 10.421], [9.358, 6.426, 12.091], [4.933, 1.584, 12.859], [1.891, 1.73, 6.391], [5.171, 9.845, 7.677], [1.976, 2.938, 10.902], [8.015, 0.734, 7.207], [0.844, 2.901, 6.895], [8.394, 6.615, 13.334], [9.223, 9.119, 6.04], [2.683, 10.059, 7.823], [0.941, 3.118, 8.509], [0.14, 8.445, 9.742], [7.96, 9.176, 9.445], [2.395, 0.167, 6.336], [1.258, 5.661, 12.61], [7.73, 8.054, 13.664], [8.362, 2.306, 7.028], [0.732, 9.605, 10.737], [4.749, 7.971, 5.619], [0.517, 7.113, 6.157], [4.431, 6.442, 6.004], [9.052, 8.148, 9.999], [0.293, 8.938, 8.156], [9.976, 2.171, 10.567], [5.069, 9.499, 6.078], [10.39, 3.843, 20.75], [4.355, 2.208, 20.185], [5.381, 0.014, 14.642], [3.879, 9.203, 22.682], [4.997, 7.454, 22.971], [6.362, 0.452, 24.443], [2.045, 6.704, 16.213], [3.878, 5.708, 22.683], [4.994, 0.453, 22.968], [4.558, 8.74, 15.273], [7.465, 4.555, 17.232], [7.66, 9.197, 24.072], [3.879, 2.205, 22.681], [0.334, 9.077, 18.593], [9.13, 5.7, 22.683], [6.406, 2.197, 22.485], [8.804, 0.447, 24.494], [4.714, 5.634, 18.523], [8.473, 6.359, 16.584], [2.412, 9.202, 24.076], [1.277, 7.403, 17.987], [3.555, 3.955, 24.495], [8.875, 5.882, 14.701], [4.55, 0.886, 16.247], [8.804, 3.946, 24.493], [4.994, 3.956, 22.969], [8.809, 7.449, 24.5], [7.657, 2.197, 24.069], [1.024, 2.254, 20.263], [1.912, 10.363, 16.662], [10.437, 0.539, 20.781], [2.409, 2.204, 24.071], [3.593, 10.3, 17.746], [1.113, 3.954, 24.445], [9.131, 9.197, 22.682], [9.288, 9.418, 20.124], [9.85, 0.757, 15.615], [10.248, 7.449, 22.974], [10.244, 3.949, 22.97], [1.16, 9.192, 22.492], [7.659, 5.698, 24.072], [7.672, 10.425, 20.643], [6.056, 9.178, 20.36], [3.561, 7.456, 24.502], [7.396, 9.13, 17.465], [3.109, 8.33, 18.11], [9.927, 6.178, 18.019], [6.668, 7.213, 16.815], [6.408, 9.195, 22.488], [6.367, 7.449, 24.445], [9.877, 5.703, 20.04], [5.744, 2.617, 18.812], [6.363, 3.952, 24.443], [2.409, 5.704, 24.075], [4.971, 0.403, 20.851], [1.156, 2.197, 22.487], [7.644, 8.251, 19.337], [0.071, 0.304, 17.399], [6.407, 5.699, 22.487], [6.932, 9.947, 15.693], [1.157, 5.698, 22.489], [8.02, 5.027, 19.881], [9.885, 7.519, 20.823], [3.555, 0.455, 24.493], [9.129, 2.196, 22.679], [2.959, 1.077, 19.12], [1.118, 7.448, 24.45], [1.113, 0.454, 24.444], [0.293, 2.051, 18.362], [6.305, 4.518, 19.03], [4.909, 7.509, 20.819], [10.245, 0.448, 22.97], [5.472, 7.441, 13.809], [2.674, 3.393, 20.275], [5.08, 4.119, 20.791], [8.73, 10.453, 18.229], [8.947, 3.072, 17.853], [4.565, 5.872, 15.077], [7.151, 0.938, 13.82], [3.473, 2.526, 15.637], [3.591, 6.848, 12.83], [5.516, 9.572, 18.334], [4.451, 7.064, 16.895], [2.447, 5.679, 14.309], [2.336, 3.517, 14.202], [1.666, 0.558, 12.77], [9.021, 8.329, 16.369], [2.854, 2.213, 12.535], [5.95, 4.267, 15.614], [0.711, 2.201, 14.866], [1.727, 8.749, 15.002], [6.711, 3.453, 12.858], [1.575, 6.19, 19.497], [8.763, 9.858, 14.389], [7.752, 2.147, 20.496], [3.532, 5.734, 20.386]]}, "structure_after_r2SCAN": {"cell_angstrom": [10.5, 10.5, 30.0], "elements": "Si O O Si O O Si O O O O O O O O O O O Si Si O Si O O O O Si Si O O Si O O Si Si O Si O Si Si O O O O Si Si O O O O O O O Si Si O O O Si Si Si O O Si O O O Si O O O Si O Hf Hf O Hf O O O Hf O O Hf O O O O O O Hf Hf Hf O O O O Hf O Hf Hf O O Hf Hf O O Hf O Hf Hf O Hf O Hf O Hf O O O O O Hf O O Hf O O O Hf O O O O O O O O O O O Hf O Hf Lu O O O Ag O O Ag O O Lu Lu O O O Lu Ag Ag Ag O O Lu Ag Lu", "tags": "110110010111001001101111011001000100010100000111100100100011011010001010111222122112212221121211222211121221122221121111221122121121211221221112111111111111111111111111", "positions_angstrom": [[5.403, 9.17, 11.079], [3.367, 6.588, 10.078], [6.627, 9.704, 5.642], [8.979, 1.096, 10.832], [7.076, 5.966, 12.813], [6.718, 4.893, 7.836], [4.509, 2.993, 8.549], [5.878, 2.927, 9.399], [7.6, 8.615, 7.933], [0.341, 9.042, 13.386], [5.008, 5.015, 11.552], [8.842, 0.14, 9.537], [5.556, 5.339, 5.498], [1.045, 4.351, 6.159], [4.21, 9.822, 10.155], [8.348, 3.036, 8.499], [1.243, 9.675, 5.773], [7.424, 4.7, 10.457], [0.418, 5.996, 11.351], [0.204, 8.68, 6.549], [5.504, 7.537, 11.044], [6.658, 1.911, 12.568], [5.352, 9.493, 12.661], [0.856, 7.134, 10.266], [4.457, 6.346, 7.618], [7.494, 1.638, 11.209], [4.297, 6.488, 11.362], [7.862, 9.688, 6.718], [9.864, 2.401, 6.462], [10.611, 4.71, 10.424], [4.021, 10.445, 8.658], [7.293, 3.114, 6.05], [2.915, 6.08, 5.525], [0.707, 3.258, 10.098], [3.371, 5.82, 8.681], [4.822, 3.277, 6.969], [7.117, 3.914, 9.079], [9.574, 0.303, 12.163], [1.555, 5.878, 6.415], [6.596, 4.772, 11.842], [3.652, 4.265, 9.098], [3.831, 10.454, 5.538], [1.917, 5.953, 7.996], [3.85, 1.557, 8.748], [6.113, 4.17, 6.497], [0.632, 10.114, 12.22], [6.77, 9.564, 10.358], [9.493, 6.452, 11.993], [5.055, 1.618, 12.764], [1.891, 1.73, 6.391], [5.171, 9.845, 7.677], [2.063, 2.975, 10.877], [8.015, 0.734, 7.207], [0.844, 2.901, 6.895], [8.543, 6.67, 13.23], [9.223, 9.119, 6.04], [2.683, 10.059, 7.823], [0.941, 3.118, 8.509], [0.18, 8.478, 9.735], [8.018, 9.222, 9.425], [2.395, 0.167, 6.336], [1.442, 5.726, 12.525], [7.898, 8.118, 13.524], [8.362, 2.306, 7.028], [0.831, 9.649, 10.668], [4.749, 7.971, 5.619], [0.517, 7.113, 6.157], [4.431, 6.442, 6.004], [9.091, 8.196, 10.021], [0.293, 8.938, 8.156], [10.049, 2.226, 10.564], [5.069, 9.499, 6.078], [10.798, 3.922, 20.523], [4.689, 2.312, 20.012], [5.507, 0.116, 14.567], [4.344, 9.278, 22.43], [5.461, 7.53, 22.718], [6.826, 0.527, 24.191], [2.201, 6.828, 16.076], [4.342, 5.784, 22.43], [5.459, 0.529, 22.716], [4.662, 8.867, 15.194], [7.701, 4.656, 17.004], [8.125, 9.273, 23.819], [4.344, 2.281, 22.428], [0.563, 9.197, 18.344], [9.594, 5.776, 22.43], [6.87, 2.273, 22.232], [9.269, 0.523, 24.241], [4.979, 5.713, 18.369], [8.684, 6.458, 16.435], [2.876, 9.277, 23.823], [1.479, 7.483, 17.83], [4.02, 4.031, 24.242], [9.069, 5.938, 14.573], [4.776, 1.002, 16.196], [9.269, 4.021, 24.24], [5.459, 4.032, 22.716], [9.274, 7.525, 24.247], [8.121, 2.272, 23.817], [1.427, 2.315, 20.006], [2.198, 10.55, 16.542], [10.833, 0.618, 20.526], [2.874, 2.279, 23.818], [3.817, 10.382, 17.688], [1.578, 4.03, 24.192], [9.596, 9.273, 22.43], [9.628, 9.51, 19.924], [10.063, 0.851, 15.411], [10.713, 7.525, 22.722], [10.709, 4.024, 22.717], [1.625, 9.268, 22.239], [8.124, 5.774, 23.819], [8.028, 10.543, 20.411], [6.396, 9.254, 20.146], [4.025, 7.532, 24.249], [7.666, 9.251, 17.284], [3.305, 8.432, 18.001], [10.142, 6.278, 17.851], [6.879, 7.32, 16.613], [6.872, 9.271, 22.235], [6.832, 7.525, 24.192], [10.162, 5.745, 19.864], [5.905, 2.716, 18.506], [6.828, 4.028, 24.19], [2.873, 5.78, 23.822], [5.336, 0.488, 20.591], [1.62, 2.273, 22.234], [7.974, 8.335, 19.113], [0.308, 0.446, 17.192], [6.872, 5.775, 22.234], [7.078, 9.97, 15.518], [1.622, 5.773, 22.236], [8.347, 4.932, 19.649], [10.242, 7.598, 20.576], [4.02, 0.531, 24.241], [9.593, 2.272, 22.426], [3.163, 1.174, 19.069], [1.582, 7.524, 24.197], [1.578, 0.529, 24.192], [0.599, 2.2, 18.126], [6.568, 4.564, 18.812], [5.301, 7.586, 20.587], [10.71, 0.524, 22.717], [5.667, 7.547, 13.802], [3.045, 3.558, 20.056], [5.474, 4.178, 20.582], [8.98, 10.597, 18.007], [9.29, 3.262, 17.589], [4.737, 5.986, 15.028], [7.291, 1.026, 13.736], [3.657, 2.611, 15.585], [3.778, 6.986, 12.784], [5.755, 9.595, 18.134], [4.702, 7.196, 16.848], [2.642, 5.795, 14.246], [2.511, 3.629, 14.165], [1.792, 0.63, 12.669], [9.229, 8.432, 16.16], [2.985, 2.297, 12.508], [6.066, 4.291, 15.499], [0.826, 2.403, 14.766], [2.095, 9.016, 14.806], [6.799, 3.509, 12.813], [1.831, 6.216, 19.282], [8.919, 9.925, 14.263], [8.267, 2.28, 20.226], [3.764, 5.755, 20.214]]}, "run_times": ["melt and quench of 2 cells with the learned potential PET-MAD, 64 runs (168 atoms): 2,308 to 5,326 s each on 4 vCPUs (AMD EPYC, Intel Xeon).", "r²SCAN relaxation, 125 runs (168 atoms): 147 to 1,434 s each on 16 vCPUs (AMD EPYC, Intel Xeon).", "HSE06 single point, 4 runs (168 atoms): 546 to 1,213 s each on 16 vCPUs (AMD EPYC, Intel Xeon)."]}